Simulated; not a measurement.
{"formula": "CuPtAsO6", "space_group": "C2/c", "property": "Bader charges", "method": {"name": "r²SCAN+U (U = 3 eV on Cu), with Bader's analysis of the density", "program": "our DFT code", "known_error": "In our tests on over 100 crystals, our DFT code's and VASP's mean charges of an element differed by 0.01 e in the median, and by about 0.3 e at most, in perchlorates, where our DFT code's match a calculation with all the electrons."}, "notes": ["Sites are numbered by element in the order of the structure's list, and are given only where an element's atoms differ by 0.05 e or more.", "A Bader charge is not an oxidation state: in a salt it's usually smaller, and in an alloy it also counts how the atoms share the space.", "Our own script averages the atoms' charges, and gives any maximum of the density on a bond between two like atoms of a non-metal or metalloid to those atoms.", "Electrons between the atoms, as in an electride, count as an atom's unless the density has a maximum there.", "The values leave out spin–orbit coupling.", "The remaining notes are on the crystal's structure and ground state.", "A non-collinear magnetic order, of which none was calculated, may be lower.", "r²SCAN+U can choose the wrong magnetic order, or give one to a crystal that really has none.", "With a U, an order of the d orbitals can distort a crystal far more than it really does."], "caution": "The crystal's structure or ground state is in some doubt; see the notes after the results.", "values": {"mean_charges_e": {"Cu": 1.36, "Pt": 1.79, "As": 2.83, "O": -1.0}, "charges_of_unlike_sites_e": {"O1": -1.03, "O2": -0.94, "O3": -1.02}, "mean_basin_volumes_Å3": {"Cu": 9.3, "Pt": 11.9, "As": 5.9, "O": 11.1}}, "structure": {"cell": {"a": 4.908, "b": 8.781, "c": 8.705, "beta": 92.13}, "sites": [["Cu", "4a", 0, 0, 0], ["Pt", "4e", 0, 0.3133, 0.25], ["As", "4e", 0, 0.6425, 0.25], ["O", "8f", 0.1535, 0.4907, 0.3674], ["O", "8f", 0.1657, 0.2045, 0.8635], ["O", "8f", 0.1934, 0.1519, 0.3685]], "relaxed_in": "r²SCAN+U (U = 3 eV on Cu)", "starting_structure": "a calculated one from the Alexandria database"}, "ground_state": {"method": "r²SCAN+U", "program": "our DFT code", "energy_above_hull_meV_per_atom": 72, "magnetic_order": "ferromagnetic"}, "notes_on_the_results": {"notes": ["The remaining notes are on the crystal's structure and ground state.", "The crystal's relaxation began in space group P-31c with 18 atoms in the primitive cell, and didn't keep that symmetry.", "The crystal comes out as a metal with its U, which suits insulators: a U favours moments, and an order of charges or orbitals that would open a gap can be missed.", "Spin–orbit coupling takes the ground state's density of states at the Fermi level from 0.29 to 0.38 per eV per atom."]}, "run_times": {"this_property": ["Our DFT code, r²SCAN+U single point with Bader charges (18 atoms, 480 k-points, spin-polarised): 68 s on 16 vCPUs (AMD EPYC)."]}}